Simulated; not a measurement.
{"formula": "NaNbTe2", "space_group": "P6_3/mmc", "property": "Bader charges", "method": {"name": "r²SCAN+rVV10, with Bader's analysis of the density", "program": "our DFT code", "known_error": "In our tests on over 100 crystals, our DFT code's and VASP's mean charges of an element differed by 0.01 e in the median, and by about 0.3 e at most, in perchlorates, where our DFT code's match a calculation with all the electrons."}, "notes": ["A Bader charge is not an oxidation state: in a salt it's usually smaller, and in an alloy it also counts how the atoms share the space.", "Our own script averages the atoms' charges, and gives any maximum of the density on a bond between two like atoms of a non-metal or metalloid to those atoms.", "The values leave out spin–orbit coupling.", "The remaining notes are on the crystal's structure and ground state.", "Without spin–orbit coupling, a narrow gap in r²SCAN+rVV10 of a compound of Sb, Te, Hg or Tl can be too wide as well as too narrow."], "structure": {"cell": {"a": 3.801, "c": 16.023}, "sites": [["Na", "2a", 0, 0, 0], ["Nb", "2b", 0, 0, 0.25], ["Te", "4f", "1/3", "2/3", 0.1401]], "relaxed_in": "r²SCAN+rVV10", "starting_structure": "a calculated one from the Alexandria database"}, "values": {"mean_charges_e": {"Na": 0.84, "Nb": 1.13, "Te": -0.98}, "mean_basin_volumes_Å3": {"Na": 9.6, "Nb": 16.8, "Te": 36.9}}, "ground_state": {"method": "r²SCAN+rVV10", "program": "our DFT code", "energy_above_hull_meV_per_atom": 4, "magnetic_order": "none"}, "run_times": {"this_property": ["Our DFT code, r²SCAN+rVV10 single point with Bader charges (8 atoms, 300 k-points): 36 s on 4 vCPUs (Intel Xeon)."]}}